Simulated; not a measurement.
{"material": "amorphous Si₇₇N₁₃H₁₀ at 2.228 g/cm³", "family": "covalent amorphous films", "design": {"base": "Si", "second": "N", "second_percent": 13, "third": "H", "third_percent": 10, "fourth": null, "fourth_percent": 0, "packing": 93}, "nominal_atomic_percent": {"H": 10.0, "N": 13.0, "Si": 77.0}, "method": "Learned potentials (NEPs) cooled 6 melts of about 107 atoms (starting temperature 3000 to 3300 K) at 6.5 to 7.1 K/ps, at the design's density. Of several coolings of each, the amorphous one of lowest energy was annealed by the learned potential PET-MAD. The amorphous ones were 6 from NEP89. r²SCAN+rVV10 then relaxed each glass's atoms at 0 K. Springs hindered gas molecules from forming while it was hot, and where there is Si they also hinder any O from bonding to C or H. The density is an input. So fast a quench leaves far more dangling bonds than a real film has, and the composition may really crystallise or unmix. VASP then calculated the cells in r²SCAN+rVV10 at one k-point, without spin. A cell counts as relaxed if no force is over 0.15 eV/Å. A learned potential proposes how the ions follow a strain or a field, and directions in which it slides are pinned. That can leave one cell's modulus a fifth too high. The moduli are Voigt's averages, an upper bound. Neighbours are counted within 0.4 Å of the sum of their covalent radii but not across four-membered rings, and their means are over the atoms other than hydrogen. The mean bond length averages each kind of bond's median, and leaves out bonds to hydrogen. The formation energy is from the elements' crystals and molecules, whose runs had their own cutoff and k-meshes, with no correction. The electrons' responses are plain r²SCAN's. The spectrum is of independent electrons on a finer mesh, with the empty bands raised by HSE06's shift. The index is at 633 nm, from ε∞ in a finite field, with that spectrum's dispersion. A defect's absorption can pull a cell's index below √ε∞.", "check_against_measurements": {"summary": "Against measurements on deposited films, at their measured densities, this method's mean error, and its root-mean-square error in a change, were: Young's modulus 15% high and 31% (9 cases, and 4 with no value); index 31% high and 76% (10 cases, and 7 with no value); dielectric constant κ 4% low and 23% (13 cases, and 1 with no value). Over amorphous materials of all sorts, they were 1% high and 2% for 50 bond lengths, and 1% high and 13% for 53 coordination numbers. The index did no better than predicting no change. No formation energy or thermal conductivity was compared.", "properties": {"Young's modulus": {"bar": "missed, with an error in a change of 31%, against a bar of 22% and 143% for predicting no change", "least_change_taken_as_resolved": "37%"}, "dielectric constant κ": {"bar": "missed, with an error in a change of 23%, against a bar of 15% and 40% for predicting no change", "least_change_taken_as_resolved": "27%"}, "mean bond length": {"bar": "missed, with an error in a change of 2.7% among films, against a bar of 2% and 22% for predicting no change", "least_change_taken_as_resolved": "4%"}, "mean coordination number": {"bar": "missed, with an error in a change of 13% (15% among films), against a bar of 10% and 69% for predicting no change", "least_change_taken_as_resolved": "17%"}}, "failed": {"refractive index": "an error in a change of 76%, against a bar of 3.5% and 18% for predicting no change"}}, "density_g_per_cm3": {"mean": 2.228, "standard_error": 0.0, "cells": 6}, "youngs_modulus_gpa": {"mean": 108.987, "standard_error": 2.165, "cells": 6}, "refractive_index": {"mean": 3.843, "standard_error": 0.005, "cells": 2}, "static_dielectric_constant": {"mean": 12.105, "standard_error": 0.04, "cells": 2}, "mean_coordination": {"mean": 3.821, "standard_error": 0.012, "cells": 6}, "mean_bond_length_angstrom": {"mean": 2.227, "standard_error": 0.006, "cells": 6}, "formation_energy_ev_per_atom": {"mean": -0.005, "standard_error": 0.004, "cells": 6}, "pressure_gpa": {"mean": -1.502, "standard_error": 0.424, "cells": 6}, "reuss_lower_bound_on_youngs_modulus_gpa": 107.415, "neighbours": {"H": {"N": {"number": 0.047, "median_distance_angstrom": 1.021}, "Si": {"number": 0.953, "median_distance_angstrom": 1.493}}, "N": {"H": {"number": 0.036, "median_distance_angstrom": 1.021}, "Si": {"number": 2.976, "median_distance_angstrom": 1.758}}, "Si": {"H": {"number": 0.123, "median_distance_angstrom": 1.493}, "N": {"number": 0.504, "median_distance_angstrom": 1.758}, "Si": {"number": 3.331, "median_distance_angstrom": 2.369}}}, "notes_on_the_results": {"remarks": ["Cell 1 gave no response to a field. Its gap in r²SCAN is under 0.25 eV, which is too narrow for a finite field.", "Cell 3 gave no response to a field. Its gap in r²SCAN is under 0.25 eV, which is too narrow for a finite field.", "HSE06's highest filled and lowest empty levels at Γ, which may be a defect's, lie 0.27, 1.13, 0.55, 1.42 eV apart in the cells. It puts the six levels on each side of the gap 0.40 eV further apart, on average, than r²SCAN does.", "The cells' own indices are 3.839, 3.850.", "These cells' mean spectrum absorbs at the index's wavelength (α is about 80,000 cm⁻¹), so that figure is the real part."]}, "run_times": ["melt and quenches on learned NEPs in LAMMPS, and an anneal on PET-MAD-S 1.6, 6 runs (105 to 111 atoms): 3,116 to 5,513 s each on 4 vCPUs (AMD EPYC, Intel Xeon).", "r²SCAN+rVV10 relaxation in VASP, 6 runs (105 to 111 atoms): 500 to 1,012 s each on 16 vCPUs (AMD EPYC, Intel Xeon).", "r²SCAN response to a field in VASP, with no result, 2 runs: 94 to 117 s each on 16 vCPUs (AMD EPYC).", "r²SCAN+rVV10 elastic constants in VASP, 6 runs (105 to 111 atoms): 1,182 to 1,670 s each on 16 vCPUs (AMD EPYC, Intel Xeon).", "HSE06 levels in VASP, 4 runs (105 to 111 atoms): 101 to 160 s each on 16 vCPUs (AMD EPYC, Intel Xeon).", "r²SCAN optical spectrum in VASP, 4 runs (105 to 111 atoms): 386 to 1,235 s each on 16 vCPUs (AMD EPYC, Intel Xeon).", "r²SCAN response to a field in VASP, 2 runs (105 to 106 atoms): 1,189 to 2,046 s each on 16 vCPUs (AMD EPYC, Intel Xeon).", "r²SCAN+rVV10 force constants in VASP, 2 runs (105 to 106 atoms): 1,072 to 1,085 s each on 16 vCPUs (AMD EPYC)."]}